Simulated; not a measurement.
{"material": "MoB", "space_group": "Cmcm (63)", "method": "Plane-wave PAW DFT in our DFT code, on a perfect, fully ordered crystal, which may really be disordered, or stable only at another pressure or temperature. The main method, r²SCAN, relaxed it at 0 K within its space group, and searched its primitive cell for a lower electronic or magnetic state. Its Fermi surface is in r²SCAN, PBEsol, LAK (the meta-GGA of Lebeda, Aschebrock and Kümmel), HSE06 and r²SCAN with spin–orbit coupling, all from that structure and any moments, with no further search. Spin–orbit coupling is left out unless it's named. The interpolated bands were cut into sheets at a row of energies, for a thermal mean at 295 K, and Chambers's formula was summed over the electrons' semiclassical orbits on them, without magnetic breakdown. Except in any section on phonons, the scattering isn't calculated. Every state is assumed to have either the same mean free path λ or the same relaxation time, whose size then cancels from the weak-field Hall coefficient.", "definitions": "The Hall tensor R is that of E = (R B) × J, and is negative for electrons. Its mean is a third of its trace. The Hall density is 1/|eR|, from that mean, and counts the carriers only for a single round pocket. ρλ is the resistivity times an equal path, and its mean is that of the mean conductivity. The Hall mobility is the size of the mean R over the mean resistivity, so in an anisotropic metal it mixes directions. It's left out where the anisotropy is extreme, or puts it above the mobility for every choice of axes. The ballistic conductance is per area of the named plane. x lies along a, y in the plane of a and b, and z at right angles to both.", "tests": "Our tests, as shares of a Hall tensor's largest component (or of 0.5e-10 m³/C, if that is more), for assumed scattering: in the main method, finer meshes and sheets moved about 4,000 metals' tensors at 0 K by a median 0.3%, about one in 100 by over 10%, and the worst by 56%. Our own sum over the triangles stands in for the orbits where the usual sheets failed, where ρλ differs over tenfold between directions, or where the tensors at 0 and 295 K lie very far apart. In PBEsol, VASP with BoltzTraP2 repeated 131 cells of up to 8 atoms within a median 2.5% for equal paths and 5% for equal times, though a tenth were over about 20% off, and the worst 73%. The finer settings moved the mean transverse magnetoresistance at 100 T nm by a median 0.3% of itself and up to 20%, where it's over 0.001%. HSE06's k-mesh is twice as coarse as the others', and neither it nor the phonons' meshes were tested.", "lab_check": "Our Hall coefficients missed their lab check, which was fixed beforehand for equal paths. In 15 nonmagnetic compounds at room temperature, two of them silicides and none an aluminide, the main method's differed from the measured ones by a median 59%, with one sign wrong, and 5 of 14 elements' signs were wrong too. For equal times the compounds' differed by 57%, with no sign wrong. With the phonons' own scattering they differed by 39%, with no sign wrong, in the 14 that gave a value. Most of the measurements are of films or were read off figures, and three doubtful ones were left out. Other studies of three of our worst misses, which we looked for only afterwards, differ from those used by up to tenfold and lie nearer to ours, so these figures may overstate our errors up to twofold.", "series": ["The B–Mo system: Hall coefficients", "Crystals in Cmcm with 2 B and 2 X in the primitive cell: Hall coefficients"], "doubts": ["Some of these results are doubtful; see the notes after them."], "with_the_phonons'_scattering": {"method": "The linearised Boltzmann equation was solved at 295 K, at each functional's own 0 K lattice and without spin–orbit coupling, with harmonic phonons and their couplings from density-functional perturbation theory. It leaves out thermal expansion, anharmonicity, defects and all other scattering. The mean free path is ρλ over the resistivity, averaged over three axes.", "by_method": {"r²SCAN": {"Hall_coefficient_1e-10_m3_C": {"field along a": -0.679, "field along b": -0.755, "field along c": -1.86, "mean": -1.1}, "resistivity_uohm_cm": {"along a": 15.8, "along b": 12.3, "along c": 10.4, "mean": 12.5}, "mean_free_path_nm": 5.86, "Hall_mobility_cm2_V_s": 8.8, "cell_lengths_A": [3.147, 8.493, 3.083]}, "PBEsol": {"Hall_coefficient_1e-10_m3_C": {"field along a": -0.732, "field along b": -0.756, "field along c": -1.82, "mean": -1.1}, "resistivity_uohm_cm": {"along a": 15.1, "along b": 11.9, "along c": 10.4, "mean": 12.2}, "mean_free_path_nm": 5.85, "Hall_mobility_cm2_V_s": 9.1, "cell_lengths_A": [3.132, 8.458, 3.07]}, "RPBE": {"Hall_coefficient_1e-10_m3_C": {"field along a": -0.734, "field along b": -0.8, "field along c": -1.9, "mean": -1.15}, "resistivity_uohm_cm": {"along a": 17.3, "along b": 13.7, "along c": 11.7, "mean": 13.9}, "mean_free_path_nm": 5.28, "Hall_mobility_cm2_V_s": 8.2, "cell_lengths_A": [3.172, 8.56, 3.102]}}, "the_resistivity's_lab_check": "This method missed its lab check. At room temperature the main method differed from the measured phonon-limited resistivities of 10 compounds by a factor of 1.6 on average (7 too low). Studies of one compound can differ by 70%. It differed from 16 less certain values, most of which include defects' resistance, by a factor of 1.9 on average (15 too low)."}, "Hall_coefficient_at_295_K_for_assumed_scattering_1e-10_m3_C": {"r²SCAN": {"equal_mean_free_paths": {"field along a": -0.662, "field along b": -0.669, "field along c": -1.26, "mean": -0.865}, "equal_relaxation_times": {"field along a": -0.845, "field along b": -0.874, "field along c": -1.94, "mean": -1.22}}, "PBEsol": {"equal_mean_free_paths": {"field along a": -0.739, "field along b": -0.745, "field along c": -1.39, "mean": -0.959}, "equal_relaxation_times": {"field along a": -0.869, "field along b": -0.907, "field along c": -1.94, "mean": -1.24}}, "LAK": {"equal_mean_free_paths": {"field along a": -0.575, "field along b": -0.58, "field along c": -1.22, "mean": -0.791}, "equal_relaxation_times": {"field along a": -0.821, "field along b": -0.833, "field along c": -1.95, "mean": -1.2}}, "HSE06": {"equal_mean_free_paths": {"field along a": -0.481, "field along b": -0.555, "field along c": -1.15, "mean": -0.727}, "equal_relaxation_times": {"field along a": -0.704, "field along b": -0.795, "field along c": -1.92, "mean": -1.14}}, "r²SCAN with spin–orbit coupling": {"equal_mean_free_paths": {"field along a": -0.649, "field along b": -0.656, "field along c": -1.26, "mean": -0.856}, "equal_relaxation_times": {"field along a": -0.815, "field along b": -0.834, "field along c": -1.96, "mean": -1.2}}}, "its_mean_for_equal_paths": {"sign": "All 5 methods with a value have it negative, though they share that assumption.", "range_across_methods_1e-10_m3_C": 0.232, "as_percent_of_their_mean_size": 28.0}, "from_that_mean": {"r²SCAN": {"sign": "as of electrons", "Hall_density_1e22_per_cm3": 7.21, "Hall_density_per_atom": 0.743, "Hall_mobility_for_each_nm_of_path_cm2_V_s": 1.19}, "PBEsol": {"sign": "as of electrons", "Hall_density_1e22_per_cm3": 6.51, "Hall_density_per_atom": 0.671, "Hall_mobility_for_each_nm_of_path_cm2_V_s": 1.34}, "LAK": {"sign": "as of electrons", "Hall_density_1e22_per_cm3": 7.89, "Hall_density_per_atom": 0.813, "Hall_mobility_for_each_nm_of_path_cm2_V_s": 1.08}, "HSE06": {"sign": "as of electrons", "Hall_density_1e22_per_cm3": 8.59, "Hall_density_per_atom": 0.884, "Hall_mobility_for_each_nm_of_path_cm2_V_s": 0.973}, "r²SCAN with spin–orbit coupling": {"sign": "as of electrons", "Hall_density_1e22_per_cm3": 7.29, "Hall_density_per_atom": 0.751, "Hall_mobility_for_each_nm_of_path_cm2_V_s": 1.17}}, "by_band_in_r²SCAN_for_equal_paths": {"about": "The bands near the Fermi level, upwards in energy, but for those with next to no part. Two that a screw axis sticks together on a face of the zone count as one.", "bands": [{"percent_of_the_conductivity": 93.4, "part_of_the_mean_Hall_coefficient_1e-10_m3_C": -0.369}, {"percent_of_the_conductivity": 6.6, "part_of_the_mean_Hall_coefficient_1e-10_m3_C": -0.496}]}, "magnetoresistance": {"about": "The rise of the resistivity in a field, in % and to no finer than 0.001, for equal paths. It depends only on the field times the path. A mean is over fields and currents along x, y and z. These values have no lab check.", "transverse_mean": {"r²SCAN": {"100 T nm": 0.77, "1000 T nm": 24.0}, "PBEsol": {"100 T nm": 0.84, "1000 T nm": 24.0}, "LAK": {"100 T nm": 0.74, "1000 T nm": 24.0}, "HSE06": {"100 T nm": 0.74, "1000 T nm": 24.0}, "r²SCAN with spin–orbit coupling": {"100 T nm": 0.77, "1000 T nm": 25.0}}, "longitudinal_mean": {"r²SCAN": {"100 T nm": 0.46, "1000 T nm": 15.0}, "PBEsol": {"100 T nm": 0.47, "1000 T nm": 15.0}, "LAK": {"100 T nm": 0.45, "1000 T nm": 16.0}, "HSE06": {"100 T nm": 0.47, "1000 T nm": 16.0}, "r²SCAN with spin–orbit coupling": {"100 T nm": 0.42, "1000 T nm": 15.0}}, "in_r²SCAN_at_100_T_nm": {"field along x": {"current along x": 0.65, "current along y": 0.74, "current along z": 0.47}, "field along y": {"current along x": 1.4, "current along y": 0.41, "current along z": 0.5}, "field along z": {"current along x": 0.91, "current along y": 0.61, "current along z": 0.3}}}, "Fermi_surface": {"r²SCAN": {"rho_lambda_1e-16_ohm_m2": {"along a": 9.14, "along b": 7.89, "along c": 5.66, "mean": 7.27}, "mean_speed_1e5_m_s": 7.0, "ballistic_conductance_1e15_S_m2": {"(001)": 1.23, "(100)": 0.906, "(010)": 0.974, "(110)": 0.925, "(101)": 1.05, "(011)": 1.19, "(111)": 1.04}}, "PBEsol": {"rho_lambda_1e-16_ohm_m2": {"along a": 8.77, "along b": 7.72, "along c": 5.69, "mean": 7.16}, "mean_speed_1e5_m_s": 6.65, "ballistic_conductance_1e15_S_m2": {"(001)": 1.24, "(100)": 0.932, "(010)": 0.996, "(110)": 0.95, "(101)": 1.06, "(011)": 1.2, "(111)": 1.06}}, "LAK": {"rho_lambda_1e-16_ohm_m2": {"along a": 9.35, "along b": 8.0, "along c": 5.62, "mean": 7.32}, "mean_speed_1e5_m_s": 7.08, "ballistic_conductance_1e15_S_m2": {"(001)": 1.23, "(100)": 0.893, "(010)": 0.959, "(110)": 0.912, "(101)": 1.05, "(011)": 1.19, "(111)": 1.04}}, "HSE06": {"rho_lambda_1e-16_ohm_m2": {"along a": 9.91, "along b": 8.34, "along c": 5.53, "mean": 7.47}, "mean_speed_1e5_m_s": 7.99, "ballistic_conductance_1e15_S_m2": {"(001)": 1.24, "(100)": 0.855, "(010)": 0.925, "(110)": 0.876, "(101)": 1.03, "(011)": 1.2, "(111)": 1.02}}, "r²SCAN with spin–orbit coupling": {"rho_lambda_1e-16_ohm_m2": {"along a": 9.24, "along b": 7.92, "along c": 5.69, "mean": 7.31}, "mean_speed_1e5_m_s": 6.94, "ballistic_conductance_1e15_S_m2": {"(001)": 1.23, "(100)": 0.896, "(010)": 0.969, "(110)": 0.916, "(101)": 1.04, "(011)": 1.19, "(111)": 1.04}}}, "at_0_K": {"Hall_coefficient_1e-10_m3_C": {"r²SCAN": {"equal_mean_free_paths": {"field along a": -0.673, "field along b": -0.698, "field along c": -1.23, "mean": -0.866}, "equal_relaxation_times": {"field along a": -0.853, "field along b": -0.882, "field along c": -1.93, "mean": -1.22}}}, "largest_change_of_a_component_with_finer_meshes_and_sheets_in_r²SCAN": {"equal_mean_free_paths": {"1e-10_m3_C": 0.001, "percent_of_the_largest_component": 0.1}, "equal_relaxation_times": {"1e-10_m3_C": 0.003, "percent_of_the_largest_component": 0.1}}}, "copper_calculated_likewise": {"Hall_coefficient_at_295_K_1e-10_m3_C": {"with_the_phonons'_scattering": {"r²SCAN": -0.399, "PBEsol": -0.389, "RPBE": -0.477}, "equal_mean_free_paths": {"r²SCAN": -0.357, "PBEsol": -0.358, "LAK": -0.35, "HSE06": -0.375}, "equal_relaxation_times": {"r²SCAN": -0.452, "PBEsol": -0.453, "LAK": -0.444, "HSE06": -0.472}}, "transverse_magnetoresistance_at_100_T_nm_percent": {"r²SCAN": 0.027, "PBEsol": 0.027, "LAK": 0.027, "HSE06": 0.028}}, "structure_in_r²SCAN": {"conventional_cell": {"lengths_A": [3.147, 8.4926, 3.0827], "angles_deg": [90.0, 90.0, 90.0]}, "primitive_vectors_A": [[1.5735, -4.2463, 0.0], [1.5735, 4.2463, 0.0], [0.0, 0.0, 3.0827]], "fractional_sites": [["Mo", 0.8556, 0.1444, 0.25], ["Mo", 0.1444, 0.8556, 0.75], ["B", 0.5598, 0.4402, 0.25], ["B", 0.4402, 0.5598, 0.75]]}, "notes_on_the_results": {"doubts": ["In HSE06 the program warned of a possible lower state, with a gap or unpaired spins, though true metals can get that warning too. None was searched for."]}, "run_times": ["r²SCAN relaxation of the crystal, with a search for lower electronic states, in our DFT code (4 atoms): 60 s on 32 vCPUs (AMD EPYC).", "r²SCAN Fermi sheets at 295 K, with their orbits in a magnetic field, in our DFT code (4 atoms): 133 s on 16 vCPUs (AMD EPYC 9R45).", "r²SCAN Fermi sheets at 0 K, with their orbits in a magnetic field, in our DFT code, 2 runs (4 atoms): 36 to 81 s each on 16 vCPUs (AMD EPYC 9755, Intel Xeon).", "PBEsol Fermi sheets at 295 K, with their orbits in a magnetic field, in our DFT code (4 atoms): 226 s on 16 vCPUs (AMD EPYC 9755).", "LAK Fermi sheets at 295 K, with their orbits in a magnetic field, in our DFT code (4 atoms): 77 s on 16 vCPUs (AMD EPYC 9R45).", "HSE06 Fermi sheets at 295 K, with their orbits in a magnetic field, in our DFT code (4 atoms): 88 s on 16 vCPUs (AMD EPYC 9R45).", "r²SCAN with spin–orbit coupling Fermi sheets at 295 K, with their orbits in a magnetic field, in our DFT code (4 atoms): 307 s on 16 vCPUs (Intel Xeon).", "r²SCAN phonons and their Hall coefficient, in our DFT code (4 atoms): 1,729 s on 32 vCPUs (Intel Xeon).", "PBEsol relaxation of the crystal, with a search for lower electronic states, in our DFT code (4 atoms): 81 s on 32 vCPUs (Intel Xeon).", "PBEsol phonons and their Hall coefficient, in our DFT code (4 atoms): 640 s on 32 vCPUs (AMD EPYC).", "RPBE relaxation of the crystal, with a search for lower electronic states, in our DFT code (4 atoms): 87 s on 32 vCPUs (Intel Xeon).", "RPBE phonons and their Hall coefficient, in our DFT code (4 atoms): 1,288 s on 32 vCPUs (Intel Xeon)."]}